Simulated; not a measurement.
{"formula": "K2CO3", "space_group": "C2/c", "property": "phonon spectrum", "method": {"name": "harmonic phonons by finite displacements in r²SCAN", "program": "Our DFT code for the forces and phonopy 4.13 for the interpolation, with our own scripts for the force constants and sums", "known_error": "In our tests of r²SCAN, 11 of 136 crystals with a measured structure had an imaginary mode, and in 7 crystals whose lowest mode was at 20i to 73i cm⁻¹, VASP's lay within 9 cm⁻¹ of it."}, "notes": ["The force constants are from frozen waves at 6 distinct wavevectors, on a superlattice that is at least 11 Å across.", "The LO–TO splitting is from Born charges and ε∞ found by perturbation theory in our DFT code with r²SCAN.", "The optical frequencies at Γ are without the shift of the longitudinal modes.", "The zone's boundary is listed only where a wave doubles the cell.", "The dispersion's lines are in the reciprocal axes of the conventional cell, and run from Γ up to the wave that doubles the primitive cell. A point with * is interpolated, which is least sure for the lowest branches, and can make a real mode imaginary. At ζ = 0 the longitudinal modes have their shift for that direction.", "A negative frequency is an imaginary one.", "Wavevectors q are in the reciprocal axes of the conventional cell. After ≡ comes the shortest equivalent one.", "The remaining notes are on the crystal's structure and ground state.", "The gap in r²SCAN is typically 20 to 30% too narrow, by our tests."], "caution": "Some of these results are doubtful; see the notes after them.", "values": {"has_imaginary_modes": true, "most_imaginary_frequency_cm-1": -34, "most_imaginary_at": "q = (1, 0, 0) ≡ (0, 1, 0)", "highest_frequency_cm-1": 1513, "optical_frequencies_at_gamma_cm-1": [61, 82, 94, 104, 104, 105, 111, 119, 133, 147, 150, 160, 168, 171, 172, 174, 177, 188, 189, 190, 203, 683, 685, 689, 690, 866, 870, 1074, 1074, 1406, 1413, 1414, 1422], "highest_longitudinal_frequency_at_gamma_cm-1": 1513, "frequencies_at_zone_boundary_cm-1": {"q = (1, 0, 0) ≡ (0, 1, 0)": [-34, 64, 79, 81, 88, 102, 109, 120, 121, 126, 126, 131, 139, 143, 164, 172, 173, 174, 178, 184, 185, 186, 204, 219, 686, 690, 690, 690, 866, 870, 1073, 1074, 1411, 1413, 1421, 1510], "q = (0, 0, 1/2)": [33, 33, 60, 60, 82, 82, 114, 114, 124, 124, 126, 126, 142, 142, 143, 143, 174, 174, 181, 181, 184, 184, 241, 241, 684, 684, 690, 690, 870, 870, 1074, 1074, 1411, 1411, 1426, 1426], "q = (1/2, 1/2, 0)": [45, 63, 69, 77, 102, 102, 107, 117, 125, 127, 129, 138, 141, 147, 150, 153, 161, 166, 172, 178, 198, 204, 204, 226, 685, 685, 693, 694, 868, 868, 1074, 1074, 1402, 1421, 1435, 1485], "q = (1/2, 1/2, 1/2)": [54, 67, 80, 87, 90, 100, 109, 109, 117, 130, 135, 136, 140, 146, 151, 159, 166, 170, 182, 183, 192, 192, 204, 216, 685, 685, 692, 694, 866, 871, 1074, 1074, 1405, 1419, 1442, 1475], "q = (1, 0, 1/2) ≡ (0, 1, 1/2)": [64, 64, 88, 88, 97, 97, 106, 106, 115, 115, 124, 124, 148, 148, 159, 159, 172, 172, 189, 189, 196, 196, 204, 204, 687, 687, 691, 691, 868, 868, 1074, 1074, 1412, 1412, 1459, 1459]}, "dispersion_cm-1": {"(ζ, 0, 0)": {"ζ = 0": [0, 0, 0, 62, 82, 95, 104, 104, 105, 115, 119, 133, 147, 150, 160, 169, 171, 172, 174, 182, 188, 189, 203, 265, 683, 685, 689, 690, 867, 870, 1074, 1074, 1413, 1414, 1422, 1484], "ζ = 1/2*": [50, 62, 64, 79, 98, 104, 117, 117, 120, 124, 134, 139, 140, 140, 148, 155, 164, 170, 172, 176, 190, 198, 216, 225, 684, 686, 692, 694, 868, 869, 1073, 1074, 1411, 1421, 1434, 1477], "ζ = 1": [-34, 64, 79, 81, 88, 102, 109, 120, 121, 126, 126, 131, 139, 143, 164, 172, 173, 174, 178, 184, 185, 186, 204, 219, 686, 690, 690, 690, 866, 870, 1073, 1074, 1411, 1413, 1421, 1510]}, "(0, ζ, 0)": {"ζ = 0": [0, 0, 0, 61, 82, 94, 104, 104, 105, 111, 119, 147, 148, 150, 160, 168, 171, 172, 174, 177, 188, 190, 201, 260, 684, 685, 689, 690, 866, 870, 1074, 1074, 1406, 1414, 1422, 1513], "ζ = 1/2*": [-20, 52, 62, 85, 88, 93, 96, 110, 112, 114, 120, 143, 146, 150, 151, 167, 169, 170, 176, 181, 189, 196, 208, 238, 685, 687, 688, 691, 866, 870, 1073, 1074, 1408, 1418, 1419, 1511], "ζ = 1": [-34, 64, 79, 81, 88, 102, 109, 120, 121, 126, 126, 131, 139, 143, 164, 172, 173, 174, 178, 184, 185, 186, 204, 219, 686, 690, 690, 690, 866, 870, 1073, 1074, 1411, 1413, 1421, 1510]}, "(0, 0, ζ)": {"ζ = 0": [0, 0, 0, 70, 82, 104, 104, 105, 106, 112, 119, 133, 147, 150, 160, 171, 172, 174, 174, 185, 188, 189, 203, 259, 683, 685, 689, 690, 870, 870, 1074, 1074, 1413, 1414, 1422, 1422], "ζ = 1/4*": [10, 33, 47, 61, 81, 87, 106, 112, 117, 118, 121, 135, 140, 147, 152, 162, 172, 174, 177, 178, 185, 188, 222, 254, 684, 684, 689, 690, 870, 870, 1074, 1074, 1412, 1412, 1424, 1424], "ζ = 1/2": [33, 33, 60, 60, 82, 82, 114, 114, 124, 124, 126, 126, 142, 142, 143, 143, 174, 174, 181, 181, 184, 184, 241, 241, 684, 684, 690, 690, 870, 870, 1074, 1074, 1411, 1411, 1426, 1426]}}, "density_of_states": {"bin_width_cm-1": 100, "percent_of_modes": [15, 46, 6, 0, 0, 0, 11, 0, 6, 0, 6, 0, 0, 0, 11, 0], "percent_imaginary": 0.2}, "mean_frequency_cm-1": null, "zero_point_energy_meV_per_atom": null, "vibrational_entropy_J_per_K_mol_atoms": null, "isochoric_heat_capacity_J_per_K_mol_atoms": null}, "structure": {"cell": {"a": 5.592, "b": 10.033, "c": 6.752, "beta": 100.83}, "sites": [["K", "4a", 0, 0, 0], ["K", "4e", 0, 0.3344, 0.25], ["C", "4e", 0, 0.6681, 0.25], ["O", "4e", 0, 0.7969, 0.25], ["O", "8f", 0.1719, 0.3959, 0.6872]], "relaxed_in": "r²SCAN", "starting_structure": "a calculated one from the Materials Project"}, "ground_state": {"method": "r²SCAN", "program": "our DFT code", "energy_above_hull_meV_per_atom": 0, "magnetic_order": "none"}, "notes_on_the_results": {"notes": ["There are imaginary modes at 1 of the 6 wavevectors that were calculated. The lowest calculated mode is 34i cm⁻¹ at the zone-boundary point q = (1, 0, 0) ≡ (0, 1, 0). It has 57% of its kinetic energy on K and 43% on O, and moves the atoms mostly along c. O moves furthest. So the crystal would distort at 0 K, unless zero-point motion prevents it. Heat can make such a structure stable, which harmonic phonons can't show.", "The sums over the modes don't count as values, since they need every mode to be real. With every imaginary mode, which is 0.2% of all, taken as a real one of the same size, the sums over the zone give a mean frequency of 435 cm⁻¹, a zero-point energy of 80.9 meV per atom, and at 298 K an entropy of 25.9 and a heat capacity of 17.9 J/(K·mol of atoms). The lowest gap in the spectrum runs from 266 to 683 cm⁻¹."]}, "run_times": {"this_property": ["Our DFT code, r²SCAN single point, 94 runs: from 10 s (12 atoms, 4×4×4 k-mesh) to 28 s (24 atoms, 32 k-points) on 4 vCPUs (AMD EPYC), summing to 30 min.", "Our DFT code, r²SCAN DFPT permittivity and Born charges with their ground state (12 atoms, 48 k-points, further k-points of its own for the field's response): 10 s on 16 vCPUs (AMD EPYC).", "phonopy, phonon spectrum and thermal properties from given force constants (12 atoms): 4 s on 4 vCPUs (AMD EPYC).", "phonopy, phonon density of states from given force constants (12 atoms): 3 s on 4 vCPUs (AMD EPYC).", "phonopy, phonon dispersion from given force constants (12 atoms): 2 s on 4 vCPUs (AMD EPYC).", "Together these used 2.0 vCPU-hours."]}}